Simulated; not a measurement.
{"formula": "HfAgB", "space_group": "Cmcm", "property": "electric field gradients and quadrupole couplings", "method": {"name": "r²SCAN", "program": "dft", "known_error": "In our tests on 74 crystals, 83 quadrupole couplings of various elements lay typically 10% from the measured ones, and within 25% four times in five, though small ones can be far off."}, "notes": ["The gradients are for atoms at rest. Vzz is the tensor's principal value of largest size. A coupling is the size of eQVzz/h, for the isotope's tabulated quadrupole moment Q (Stone, IAEA, INDC(NDS)-0833, 2021).", "Spin–orbit coupling is left out, which can move the gradients at and beside Hf. In our tests it moved some heavy elements' by next to nothing, and Bi's in Bi₂Se₃ by over half."], "caution": "Some of these results are doubtful; see the notes after them.", "structure": {"cell": {"a": 3.544, "b": 14.912, "c": 3.181}, "sites": [["Hf", "4c", 0, 0.087, 0.25], ["Ag", "4c", 0, 0.298, 0.25], ["B", "4c", 0, 0.4711, 0.25]], "relaxed_in": "r²SCAN", "starting_structure": "a calculated one from the Alexandria database"}, "values": {"sites": {"Hf": {"Vzz_1e21_V_per_m2": -7.55, "asymmetry": 0.68, "isotope": "177Hf", "quadrupole_coupling_size_MHz": 615, "highest_NQR_line_MHz": 125}, "Ag": {"Vzz_1e21_V_per_m2": 1.27, "asymmetry": 0.12}, "B": {"Vzz_1e21_V_per_m2": 0.41, "asymmetry": 0.22, "Vzz_axis": "along b", "isotope": "11B", "quadrupole_coupling_size_MHz": 0.402, "highest_NQR_line_MHz": 0.203}}}, "ground_state": {"method": "r²SCAN", "program": "dft", "energy_above_hull_meV_per_atom": 44, "magnetic_order": "none"}, "notes_on_the_results": {"notes": ["By Löwdin's projections, B's p orbital along the axis of Vzz holds 0.94 electrons, and the two across it 0.90 each on average. These counts move charge from anions to cations, so they compare only between sites with like neighbours, and to about 0.03 electron. In our tests an imbalance of under 0.2 electron followed the gradient poorly.", "At Hf and Ag, a coarser mesh of k-points may change the gradient by up to a quarter, or by 0.04 × 10²¹ V/m² where it is small."]}, "run_times": {"this_property": ["r²SCAN single point with electric field gradients (6 atoms, 4,608 k-points): 30 s on 16 vCPUs (Intel Xeon).", "r²SCAN single point with electric field gradients (6 atoms, 2,160 k-points): 50 s on 4 vCPUs (Intel Xeon).", "r²SCAN single point (6 atoms, 1,024 k-points): 52 s on 4 vCPUs (Intel Xeon).", "Together these used 15 vCPU-minutes."]}}